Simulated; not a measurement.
{"fragment": "CH3CCHCCH2", "formula": "C5H6", "face": "θ-CuAl₂(101)", "about": "Part of a network of reactions for the thermal atomic layer deposition of CuAl2 on itself. The slab was cut from the crystal at rev-vdW-DF2's lattice (a = 6.044, c = 4.870 Å), and is 6.3 Å thick, with its lowest 42% of atoms held and Al and Cu outermost. In rev-vdW-DF2 its surface energy is 20% above that of the lowest face that was tried, (001), at chemical potentials midway between those of the film's equilibria with its two neighbouring solids. In rev-vdW-DF2's tests of this slab with Cl, CO and an adatom, a finer k-mesh than the energies' moved an energy of adsorption by up to 0.03 eV (2.5%), a wider cell (where the site was the same) by 0.01 eV (1.1%), and more held layers by 0.11 eV (10.4%), where the percentages are of those energies' mean size. By rev-vdW-DF2's static energies this ending would take up more Al even at the film's Al-poor limit, so a lone fragment here binds to a face that would probably be partly covered. The film is taken to be this form of the crystal, though it may grow in another, or be amorphous.", "method": "Plane-wave PAW DFT. rev-vdW-DF2 made the structures and vibrations, from starts that learned potentials proposed, and r²SCAN+rVV10, optB88-vdW and RPBE are single points on those structures. optB88-vdW is close kin to rev-vdW-DF2, so their agreement shows little, and RPBE has no dispersion, so it binds large fragments too weakly. A star marks what is adsorbed. Each fragment is alone in its cell on a clean face, where a film that grows is crowded and rough. Energies are electronic, with no zero-point energy unless they say so. The slab is Al48Cu24, with its lowest 30 atoms held, in a cell of 1.41 nm² by 22.5 Å, with a dipole correction. Its k-mesh is 2×2 shifted for structures and 3×3 shifted for energies, which are extrapolated from a Gaussian smearing of 0.2 eV. Each energy had a search for lower electronic states. rev-vdW-DF2's also tested for a magnet, and the other methods have spin only where it found one. Free molecules and solids were relaxed in rev-vdW-DF2 too, in cells and meshes of their own, and each method has one cutoff for them and the slab. Atoms count as bonded within 1.22 times the sum of their covalent radii plus 0.1 Å, and hollows of different stacking aren't told apart. Wavenumbers are with the slab held still, so by the reduced mass the stretch of a bond to one of its atoms is too low, by up to about half where that atom is much the lighter.", "search": "The learned potential PET-MAD relaxed 112 starts, which were made by docking it at random sites. It then tried 96 changes to the lowest. Another learned potential relaxed 144 more starts. DFT relaxed 4 of the proposed structures.", "known_errors": ["Against 9 binding energies of H, O and small molecules on Ru, Rh and Ir, derived from measurements, the mean absolute error was 0.33 eV (29% of the mean size) in rev-vdW-DF2, 0.49 (43%) in r²SCAN+rVV10, 0.33 (29%) in optB88-vdW and 0.29 (25%) in RPBE. In rev-vdW-DF2, all of them were too strong. RPBE's error is mostly that of NH₃ and two alkanes, which it binds too weakly or not at all. In rev-vdW-DF2, 7 differences between them of over 0.2 eV (0.61 on average) were 25% off, and 100% had the right sign. So rev-vdW-DF2 missed our pass mark (0.2 eV and 25%, with differences under 50% off and 85% right in sign). Trends between faces are barely tested. No measured case had a halogen, a precursor or a large ligand, or was on Mo or a compound.", "A random 75 early fragments were searched again, about three times as hard and from another seed. In rev-vdW-DF2 that found a state over 0.1 eV lower (3% of a mean formation energy) in 6 of them, by at most 0.8 eV. The larger ones among them had had about 50 to 65 starts on PET-MAD, where later ones have 112."], "first_starts_that_became_something_else_on_PET-MAD": {"cyclo[C(CH2)C(CH3)CH]*": 5, "[CH3][C]12[CH][C]1[CH2]2*": 1}, "formation_energy_eV": {"reaction": "5 CH4(g) → CH3CCHCCH2* + 7 H2(g)", "rev-vdW-DF2": 5.23, "r²SCAN+rVV10": 5.66, "optB88-vdW": 5.14, "RPBE": 6.75, "range": "1.61 eV, 28% of their mean size (0.52 eV without RPBE)", "signs": "agree"}, "in_rev-vdW-DF2": {"bonded": "C to 1 Al; C to 1 Al and 1 Cu (×2); C to 1 Cu", "bonds_to_the_slab_Å": {"C1–Al(s)": [2.07], "C4–Al(s)": [2.03], "C4–Cu(s)": [2.24], "C5–Cu(s)": [2.22], "C7–Al(s)": [2.0], "C7–Cu(s)": [2.31]}, "own_bonds_Å": {"C1–C4": 1.46, "C4–C5": 1.44, "C5–C7": 1.39, "C7–C8": 1.51}, "bader_charge_e": -1.96, "bader_charges_e": {"C1": -0.55, "C4": -0.71, "C5": -0.09, "C7": -0.7, "C8": 0.01}, "work_function_eV": {"clean": 4.6, "with_it": 4.29}, "d_band_centre_of_the_bonded_atoms_when_clean_eV": -3.3, "largest_move_of_a_slab_atom_Å": 0.37, "poses_and_their_eV_above_it_on_the_structures_mesh": [["C to 1 Al; C to 1 Al and 1 Cu (×2); C to 1 Cu", 0.0], ["C to 1 Al; C to 1 Al and 1 Cu (×2); C to 1 Cu", 0.05], ["C to 1 Al (×2); C to 1 Al and 1 Cu", 0.35], ["C to 1 Al; C to 1 Al and 1 Cu", 0.47]], "structure_Å": "C1 0.00 0.00 1.49; H2 1.07 0.11 1.27; H3 -0.18 -0.44 2.49; C4 -0.88 1.10 1.10; C5 -2.12 1.19 1.83; H6 -2.20 0.53 2.72; C7 -3.26 1.92 1.50; C8 -4.44 1.78 2.42; H9 -5.37 1.54 1.87; H10 -4.29 0.99 3.18; H11 -4.64 2.73 2.94; Al(s) -0.70 -1.20 -0.04; Al(s) -0.34 2.27 -0.46; Cu(s) -2.58 0.58 -0.26; Al(s) -3.54 3.11 -0.07"}, "run_times": ["a search for a fragment's poses with the learned potential PET-MAD (83 atoms): 633 s on 16 vCPUs (AMD EPYC).", "relaxations with a learned potential, and not DFT (83 atoms): 35 s on one shared H100.", "rev-vdW-DF2 relaxation of a slab, 5 runs (72 to 83 atoms): 53 to 156 s each on 16 vCPUs (AMD EPYC, Intel Xeon).", "rev-vdW-DF2 single point on a slab, with a search for lower electronic states, 3 runs (72 to 83 atoms): 18 to 276 s each on 16 vCPUs (AMD EPYC, Intel Xeon).", "r²SCAN+rVV10 single point on a slab, with a search for lower electronic states, 2 runs (72 to 83 atoms): 111 to 152 s each on 16 vCPUs (Intel Xeon).", "optB88-vdW single point on a slab, with a search for lower electronic states, 2 runs (72 to 83 atoms): 28 to 74 s each on 16 vCPUs (AMD EPYC).", "RPBE single point on a slab, with a search for lower electronic states, 2 runs (72 to 83 atoms): 21 to 33 s each on 16 vCPUs (AMD EPYC).", "rev-vdW-DF2 force constants of an adsorbate by finite differences in the DFT code, 2 runs (83 atoms): 398 to 860 s each on 16 vCPUs (Intel Xeon)."]}